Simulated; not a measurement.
{"material": "Bi(0001) on Si-ended RuSi(111) (caesium chloride structure)", "family": "metal films on silicides and a germanide", "design": {"metal": "Bi(0001)", "substrate": "RuSi(111):Si"}, "interface": "Bi(0001) on Si-ended RuSi(111) (caesium chloride structure)", "metal_structure": "α-arsenic", "model": "A clean film on a clean face, at 0 K. It is strained to a common cell with at least six of its atoms to a layer, and never to a smaller one or a multiple of that, even where the two lattices match, so it usually meets the face at many different sites. The work of adhesion is the work to part them, or twice the metal's surface energy if that is less. The contact angle follows from it by the Young–Dupré equation.", "method": "r²SCAN+rVV10 with PAW at 450 eV, in the DFT code. The learned potential PET-MAD searched for the face's reconstruction and the film's placing, and DFT relaxed the lowest that it found, with the ceramic's lower half held and the film's outer layers rigid. There is no dipole correction. The metal's surface energy is for the film's own strain, by r²SCAN+rVV10, with its own PAW datasets and a smooth cutoff centred on 330 eV. The crystal was strained in the plane as the film is, and its planes' spacing was relaxed. A slab of eight such planes, with one cell in the plane and so no room to reconstruct, was relaxed, and counted from that crystal. With no strain that method gives 0.31 J/m², against 0.31 at 450 eV in the DFT code. Each material's crystal, the ceramic's surface energy and an insulator's band edges were calculated once beforehand, and aren't among this design's timed runs. The crystals and edges are from the DFT code, and a surface energy whose method isn't given above is from the DFT code.", "check_against_measurements": {"summary": "No measurement of wetting was found for these crystals, so the values are unchecked. On insulating oxides and halides, the same method's changes were 0.73 J/m² off, against 0.84 for predicting none.", "properties": {}}, "warnings": ["This face's ending names its highest atoms, or an ionic crystal's highest cation, which needn't make up its whole outer plane.", "There is no spin–orbit coupling, which weakens the bonds of metallic bismuth, and lowers the conduction edge of a compound of lead or bismuth."], "caution": "Some of these results are doubtful; see the notes after them.", "work_of_adhesion_J_per_m2": 0.7, "work_to_part_J_per_m2": 0.75, "work_to_part_before_sides_relax_J_per_m2": 0.86, "work_to_part_by_PET_MAD_J_per_m2": 0.52, "given_back_as_sides_relax_J_per_m2": {"film": 0.05, "ceramic": 0.06}, "contact_angle_degrees": 0, "metal_surface_energy_J_per_m2": 0.35, "ceramic_surface_energy_mean_of_both_faces_J_per_m2": 2.55, "first_layer_above_highest_ceramic_atom_angstrom": 2.29, "first_layer_to_nearest_ceramic_atom": {"Bi–Ru": {"least_angstrom": 3.0, "mean_angstrom": 3.46, "film_atoms": 7, "film_atoms_near_the_least": 3, "near_means_within_angstrom": 0.35}, "Bi–Si": {"least_angstrom": 2.69, "mean_angstrom": 2.86, "film_atoms": 7, "film_atoms_near_the_least": 7, "near_means_within_angstrom": 0.35}}, "in_the_top_angstrom_of_a_cell_of_the_bare_face": "1 Si and 1 Ru", "area_angstrom2": 131.8, "film_principal_strains": [0.0316, 0.0316], "angle_as_laid_between_film_shortest_in_plane_bond_and_face_shortest_repeat_degrees": 19.1, "k_mesh": [3, 3, 1], "crystals": ["RuSi is indexed in Pm-3m, with a = 2.908 Å, as DFT relaxed it. It started from the Materials Project's entry mp-381, which PET-MAD relaxed first.", "Bi is indexed in R-3m, with a = 4.521 Å, c = 12.034 Å, as DFT relaxed it. It started from the Crystallography Open Database's entry 9009658, which PET-MAD relaxed first."], "structure_relaxed_by_PET_MAD": {"cell_angstrom": [[12.338, 0.0, 0.0], [6.169, 10.685, 0.0], [0.0, 0.0, 30.17]], "elements": ["Ru", "Ru", "Ru", "Ru", "Ru", "Ru", "Ru", "Ru", "Ru", "Si", "Si", "Si", "Si", "Si", "Si", "Si", "Si", "Si", "Ru", "Ru", "Ru", "Ru", "Ru", "Ru", "Ru", "Ru", "Ru", "Si", "Si", "Si", "Si", "Si", "Si", "Si", "Si", "Si", "Ru", "Ru", "Ru", "Ru", "Ru", "Ru", "Ru", "Ru", "Ru", "Si", "Si", "Si", "Si", "Si", "Si", "Si", "Si", "Si", "Ru", "Ru", "Ru", "Ru", "Ru", "Ru", "Ru", "Ru", "Ru", "Si", "Si", "Si", "Si", "Si", "Si", "Si", "Si", "Si", "Ru", "Ru", "Ru", "Ru", "Ru", "Ru", "Ru", "Ru", "Ru", "Si", "Si", "Si", "Si", "Si", "Si", "Si", "Si", "Si", "Bi", "Bi", "Bi", "Bi", "Bi", "Bi", "Bi", "Bi", "Bi", "Bi", "Bi", "Bi", "Bi", "Bi", "Bi", "Bi", "Bi", "Bi", "Bi", "Bi", "Bi", "Bi", "Bi", "Bi", "Bi", "Bi", "Bi", "Bi", "Bi", "Bi", "Bi", "Bi", "Bi", "Bi", "Bi", "Bi", "Bi", "Bi", "Bi", "Bi", "Bi", "Bi"], "positions_angstrom": [[4.113, 2.374, 5.5], [6.169, 5.936, 5.5], [8.225, 9.498, 5.5], [8.225, 2.374, 5.5], [10.282, 5.936, 5.5], [12.338, 9.498, 5.5], [12.338, 2.374, 5.5], [14.394, 5.936, 5.5], [16.451, 9.498, 5.5], [-0.0, -0.0, 6.13], [2.056, 3.562, 6.13], [4.113, 7.123, 6.13], [4.113, -0.0, 6.13], [6.169, 3.562, 6.13], [8.225, 7.123, 6.13], [8.225, -0.0, 6.13], [10.282, 3.562, 6.13], [12.338, 7.123, 6.13], [2.056, 1.187, 7.111], [4.113, 4.749, 7.111], [6.169, 8.311, 7.111], [6.169, 1.187, 7.111], [8.225, 4.749, 7.111], [10.282, 8.311, 7.111], [10.282, 1.187, 7.111], [12.338, 4.749, 7.111], [14.394, 8.311, 7.111], [4.113, 2.374, 7.823], [6.169, 5.936, 7.823], [8.225, 9.498, 7.823], [8.225, 2.374, 7.823], [10.282, 5.936, 7.823], [12.338, 9.498, 7.823], [12.338, 2.374, 7.823], [14.394, 5.936, 7.823], [16.451, 9.498, 7.823], [0.0, 0.0, 8.686], [2.056, 3.562, 8.686], [4.113, 7.123, 8.686], [4.113, 0.0, 8.686], [6.169, 3.562, 8.686], [8.225, 7.123, 8.686], [8.225, 0.0, 8.686], [10.282, 3.562, 8.686], [12.338, 7.123, 8.686], [2.05, 1.189, 9.507], [4.102, 4.748, 9.509], [6.171, 8.319, 9.514], [6.165, 1.181, 9.502], [8.231, 4.741, 9.51], [10.285, 8.31, 9.5], [10.285, 1.184, 9.51], [12.336, 4.745, 9.511], [14.391, 8.314, 9.503], [4.081, 2.361, 10.33], [6.168, 5.947, 10.32], [8.21, 9.526, 10.338], [8.254, 2.356, 10.33], [10.303, 5.916, 10.329], [12.336, 9.496, 10.302], [12.335, 2.368, 10.365], [14.37, 5.918, 10.33], [16.471, 9.519, 10.344], [0.015, -0.011, 11.345], [2.047, 3.584, 11.324], [4.125, 7.121, 11.305], [4.12, 0.01, 11.345], [6.16, 3.562, 11.28], [8.225, 7.11, 11.267], [8.224, -0.012, 11.346], [10.264, 3.546, 11.329], [12.329, 7.124, 11.365], [2.049, 1.206, 12.047], [4.109, 4.753, 11.954], [6.187, 8.301, 12.001], [6.173, 1.187, 11.938], [8.211, 4.735, 11.954], [10.27, 8.316, 11.933], [10.29, 1.177, 12.051], [12.317, 4.737, 12.039], [14.395, 8.301, 11.939], [4.219, 2.428, 12.749], [6.154, 5.911, 12.747], [8.3, 9.549, 12.756], [8.222, 2.336, 12.754], [10.148, 6.018, 12.747], [12.346, 9.49, 12.736], [12.325, 2.38, 12.765], [14.345, 5.944, 12.757], [16.446, 9.356, 12.757], [11.455, 4.965, 15.079], [15.732, 6.354, 15.213], [16.459, 11.193, 15.05], [19.828, 7.893, 14.982], [20.988, 12.426, 15.051], [24.486, 9.527, 15.426], [19.269, 3.513, 15.121], [18.369, 13.044, 16.674], [16.527, 3.85, 16.789], [17.407, 8.633, 16.718], [21.072, 5.369, 16.753], [21.687, 9.883, 16.673], [13.132, 6.937, 16.803], [26.225, 11.675, 16.783], [9.516, 2.895, 19.046], [13.923, 4.421, 19.046], [14.804, 9.0, 19.046], [18.329, 5.948, 19.046], [19.21, 10.527, 19.046], [22.736, 7.474, 19.046], [23.617, 12.053, 19.046], [11.279, 4.93, 20.658], [15.685, 6.456, 20.658], [16.566, 11.036, 20.658], [20.092, 7.983, 20.658], [20.973, 12.562, 20.658], [24.498, 9.509, 20.658], [19.21, 3.403, 20.658], [18.329, 13.071, 23.057], [16.566, 3.912, 23.057], [17.448, 8.492, 23.057], [20.973, 5.439, 23.057], [21.854, 10.018, 23.057], [13.041, 6.965, 23.057], [26.261, 11.544, 23.057], [9.516, 2.895, 24.67], [13.923, 4.421, 24.67], [14.804, 9.0, 24.67], [18.329, 5.948, 24.67], [19.21, 10.527, 24.67], [22.736, 7.474, 24.67], [23.617, 12.053, 24.67]]}, "structure_relaxed_by_DFT": {"cell_angstrom": [[12.338, 0.0, 0.0], [6.169, 10.685, 0.0], [0.0, 0.0, 30.17]], "elements": ["Ru", "Ru", "Ru", "Ru", "Ru", "Ru", "Ru", "Ru", "Ru", "Si", "Si", "Si", "Si", "Si", "Si", "Si", "Si", "Si", "Ru", "Ru", "Ru", "Ru", "Ru", "Ru", "Ru", "Ru", "Ru", "Si", "Si", "Si", "Si", "Si", "Si", "Si", "Si", "Si", "Ru", "Ru", "Ru", "Ru", "Ru", "Ru", "Ru", "Ru", "Ru", "Si", "Si", "Si", "Si", "Si", "Si", "Si", "Si", "Si", "Ru", "Ru", "Ru", "Ru", "Ru", "Ru", "Ru", "Ru", "Ru", "Si", "Si", "Si", "Si", "Si", "Si", "Si", "Si", "Si", "Ru", "Ru", "Ru", "Ru", "Ru", "Ru", "Ru", "Ru", "Ru", "Si", "Si", "Si", "Si", "Si", "Si", "Si", "Si", "Si", "Bi", "Bi", "Bi", "Bi", "Bi", "Bi", "Bi", "Bi", "Bi", "Bi", "Bi", "Bi", "Bi", "Bi", "Bi", "Bi", "Bi", "Bi", "Bi", "Bi", "Bi", "Bi", "Bi", "Bi", "Bi", "Bi", "Bi", "Bi", "Bi", "Bi", "Bi", "Bi", "Bi", "Bi", "Bi", "Bi", "Bi", "Bi", "Bi", "Bi", "Bi", "Bi"], "positions_angstrom": [[4.113, 2.374, 5.5], [6.169, 5.936, 5.5], [8.225, 9.498, 5.5], [8.225, 2.374, 5.5], [10.282, 5.936, 5.5], [12.338, 9.498, 5.5], [12.338, 2.374, 5.5], [14.394, 5.936, 5.5], [16.451, 9.498, 5.5], [-0.0, -0.0, 6.13], [2.056, 3.562, 6.13], [4.113, 7.123, 6.13], [4.113, -0.0, 6.13], [6.169, 3.562, 6.13], [8.225, 7.123, 6.13], [8.225, -0.0, 6.13], [10.282, 3.562, 6.13], [12.338, 7.123, 6.13], [2.056, 1.187, 7.111], [4.113, 4.749, 7.111], [6.169, 8.311, 7.111], [6.169, 1.187, 7.111], [8.225, 4.749, 7.111], [10.282, 8.311, 7.111], [10.282, 1.187, 7.111], [12.338, 4.749, 7.111], [14.394, 8.311, 7.111], [4.113, 2.374, 7.823], [6.169, 5.936, 7.823], [8.225, 9.498, 7.823], [8.225, 2.374, 7.823], [10.282, 5.936, 7.823], [12.338, 9.498, 7.823], [12.338, 2.374, 7.823], [14.394, 5.936, 7.823], [16.451, 9.498, 7.823], [0.0, 0.0, 8.686], [2.056, 3.562, 8.686], [4.113, 7.123, 8.686], [4.113, 0.0, 8.686], [6.169, 3.562, 8.686], [8.225, 7.123, 8.686], [8.225, 0.0, 8.686], [10.282, 3.562, 8.686], [12.338, 7.123, 8.686], [2.046, 1.189, 9.504], [4.103, 4.74, 9.483], [6.164, 8.324, 9.495], [6.169, 1.18, 9.479], [8.238, 4.746, 9.483], [10.285, 8.314, 9.476], [10.29, 1.191, 9.506], [12.339, 4.741, 9.505], [14.39, 8.313, 9.477], [4.081, 2.358, 10.335], [6.169, 5.942, 10.309], [8.205, 9.525, 10.335], [8.255, 2.369, 10.327], [10.306, 5.916, 10.337], [12.338, 9.5, 10.303], [12.336, 2.37, 10.377], [14.378, 5.914, 10.323], [16.461, 9.532, 10.345], [0.008, 0.003, 11.275], [2.04, 3.573, 11.261], [4.115, 7.114, 11.215], [4.116, 0.017, 11.269], [6.172, 3.562, 11.206], [8.218, 7.13, 11.2], [8.235, -0.01, 11.26], [10.277, 3.551, 11.263], [12.324, 7.118, 11.271], [2.065, 1.198, 12.042], [4.114, 4.752, 11.91], [6.177, 8.296, 11.944], [6.184, 1.181, 11.898], [8.211, 4.751, 11.914], [10.28, 8.327, 11.893], [10.272, 1.181, 12.047], [12.329, 4.759, 12.028], [14.381, 8.298, 11.895], [4.253, 2.453, 12.762], [6.155, 5.911, 12.746], [8.287, 9.521, 12.774], [8.198, 2.372, 12.768], [10.118, 6.036, 12.76], [12.346, 9.493, 12.743], [12.322, 2.384, 12.824], [14.38, 5.949, 12.768], [16.446, 9.312, 12.774], [11.471, 4.958, 15.008], [15.776, 6.426, 15.188], [16.44, 11.2, 14.974], [19.975, 7.883, 15.077], [20.973, 12.418, 14.984], [24.48, 9.513, 15.427], [19.197, 3.52, 15.116], [18.364, 13.045, 16.569], [16.506, 3.876, 16.742], [17.453, 8.648, 16.671], [21.059, 5.358, 16.718], [21.706, 9.916, 16.702], [13.156, 6.921, 16.744], [26.216, 11.698, 16.726], [9.505, 2.891, 18.954], [13.911, 4.418, 18.954], [14.792, 8.997, 18.954], [18.318, 5.944, 18.954], [19.199, 10.524, 18.954], [22.724, 7.471, 18.954], [23.605, 12.05, 18.954], [11.267, 4.927, 20.566], [15.674, 6.453, 20.566], [16.555, 11.032, 20.566], [20.08, 7.98, 20.566], [20.962, 12.559, 20.566], [24.487, 9.506, 20.566], [19.199, 3.4, 20.566], [18.318, 13.068, 22.965], [16.555, 3.909, 22.965], [17.436, 8.488, 22.965], [20.962, 5.436, 22.965], [21.843, 10.015, 22.965], [13.03, 6.962, 22.965], [26.249, 11.541, 22.965], [9.505, 2.891, 24.578], [13.911, 4.418, 24.578], [14.792, 8.997, 24.578], [18.318, 5.944, 24.578], [19.199, 10.524, 24.578], [22.724, 7.471, 24.578], [23.605, 12.05, 24.578]]}, "work_of_adhesion_is_capped": "The calculated work to part is larger than the metal's own work of cohesion, so the work of adhesion is the latter. The work to part is the interface's, and a margin of under about 0.1 J/m² doesn't settle which would break first.", "notes_on_the_results": {"warnings": ["To fit the cell, the film's area is enlarged by over 5%. The metal's surface energy is that strained film's. The comparison with measurements used unstrained ones, so it doesn't test this one.", "The work to part, the contact angle and any cap on the work of adhesion are the strained film's too. A thick film or a drop would shed the strain, and its values would need a less strained cell."]}, "run_times": ["search of a film's placings with PET-MAD (132 atoms): 64 s on 16 vCPUs (AMD EPYC).", "r²SCAN+rVV10 relaxation of a slab, 5 runs (42 to 132 atoms): 69 to 582 s each on 16 vCPUs (AMD EPYC, Intel Xeon).", "r²SCAN+rVV10 relaxation of a metal's crystal and slab, 2 runs (2 to 8 atoms): 14 to 42 s each on 16 vCPUs (AMD EPYC, Intel Xeon)."]}